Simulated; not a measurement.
{"title": "On α-AlF₃(01-12) at its sixfold site, AlCl(CH₃)₂ hands one Cl to one Al atom, and leaves with one of the surface's halogen atoms", "sort": "barrier of a ligand exchange", "process": "A model of a step in thermal atomic layer etching. Materials and reagents are varied systematically, so this pair needn't be a known or workable etch.", "equation": "F* + AlCl(CH₃)₂ → Cl* + AlF(CH₃)₂", "notation": "A star marks what is bound to the surface. Each gas is the one written molecule, though some would condense or form dimers, as those of Al and Ga do strongly.", "surface": "α-AlF₃(01-12) at its sixfold site. The reacting atom is one of the top Al atoms, chosen for its bonds to F. It starts with 6 F as neighbours, of which 1 F is terminal. Only paths that hand the ligand to that atom were searched.", "series": [{"series": "On fluorides and fluorinated surfaces, AlCl(CH₃)₂ hands one Cl to a metal atom, and leaves with one of the surface's halogen atoms", "what_changes": "the surface", "here": "α-AlF₃(01-12) at its sixfold site"}, {"series": "On surfaces of AlF₃, AlCl(CH₃)₂ hands one Cl to a metal atom, and leaves with one of the surface's halogen atoms", "what_changes": "the face or the site", "here": "α-AlF₃(01-12) at its sixfold site"}, {"series": "On α-AlF₃(01-12) at its sixfold site, a reagent hands one Cl to one Al atom, and leaves with one of the surface's halogen atoms", "what_changes": "the reagent", "here": "AlCl(CH₃)₂"}, {"series": "On α-AlF₃(01-12) at its sixfold site, a compound of Al hands one Cl to one Al atom, and leaves with one of the surface's halogen atoms", "what_changes": "the ligands that stay", "here": "AlCl(CH₃)₂"}, {"series": "On α-AlF₃(01-12) at its sixfold site, Al(CH₃)₂L hands one L to one Al atom, and leaves with one of the surface's halogen atoms", "what_changes": "the ligand L", "here": "Cl"}, {"series": "On α-AlF₃(01-12) at its sixfold site, AlCl(CH₃)₂ hands one Cl after another to one Al atom", "what_changes": "the number that the atom has already", "here": 0}], "method": {"slab": "The slab was cut from the crystal, at r²SCAN+rVV10's lattice, as a stoichiometric and nonpolar one whose ending the learned potential PET-MAD chose. Both its sides were relaxed in r²SCAN+rVV10 before its lowest atoms were held. For this record DFT relaxed all but the 56 held atoms of the slab's 192 (Al₄₈F₁₄₄), in a periodic cell of 13.87 by 13.87 Å at 88° (1.92 nm²) that is 27.5 Å high.", "dft": "Plane-wave PAW DFT in our DFT code, with a cutoff of 570 eV (around which the plane waves fade out), the Γ point alone, Gaussian smearing of 0.02 eV and a dipole correction. Each gas is one molecule in a box, at the same cutoff. Structures were converged on r²SCAN+rVV10's own forces, to 0.03 eV/Å unless a doubt says otherwise, by our optimiser, in which a learned potential only chooses the next point. Each energy is then a single point with a search for lower electronic states, magnetic ones included. The values in HSE06-D3(BJ), rev-vdW-DF2, RPBE and ωB97M-V are such single points on r²SCAN+rVV10's structures, and not those methods' own minima or saddles. RPBE has no dispersion term, so can put a state that dispersion binds, as it does a large adsorbed molecule, far too high. VASP 6.6.1 repeated r²SCAN+rVV10's single points, with its own PAW datasets and a cutoff of 600 eV.", "search": "Paths were searched with the potential PET-MAD (PET-MAD-S 1.6, learned from r²SCAN without spin), with D3(BJ) added. From 15 choices of reacting atoms it relaxed 288 poses with the bonds half made, tried to climb from 55 of them to saddles, and drove the bonds from 20 other starts, and found 22 paths, repeats included. The choices were of these sorts: Al goes to a terminal F of the same Al atom; Al goes to a bridging F of the same Al atom; Al goes to a bridging F that isn't bonded to that Al atom; Al goes to a terminal F that isn't bonded to that Al atom. 5 of the lowest paths were then tried in DFT. The record gives one that runs downhill from the gas if there is one, and otherwise the lowest, preferring those without side reactions. Each saddle has a negative curvature in DFT, and was followed down on both sides. A lower path, or another reaction altogether, may exist. Any barrier between the gas and the path's start wasn't searched for in DFT. Where a path's products lie above its saddle, it was ranked mostly by their energy in the potential. The potential also searched for deeper bound states, from about 30 starts in which the ligand had already passed. In r²SCAN+rVV10, none had a rise to the products over 0.1 eV above the path's largest.", "zero_point_terms": "They are harmonic, from the vibrations of 17 atoms at and around the reacting bonds, with all the others held.", "warnings": "The optimiser's points go through the program's interface for dynamics, which can warn of a trajectory's energy whenever the search jumps to an unrelated structure. A real change of electronic state at a given structure shows against its single point, and is then listed as a doubt."}, "known_errors": ["This sort missed our check against the temperatures at which chlorosilanes begin to exchange Cl for F on fluoride powders, which tests only an order. Over 14 cases, the path's highest point over the free reagent in r²SCAN+rVV10 put 16 of 22 like pairs (73%) in the measured order, where the mark was 75% and chance gives 50%. No other reagent or sort of surface was tested. Si(CH₃)₄, which doesn't react, lay above SiCl₄ on 5 of the 5 fluorides that have both values, where the mark was 5 of 6. No single step's measured barrier was found.", "A search with twice the effort and another seed led DFT to a highest saddle or a product over 0.1 eV lower in 8 of 28 repeated cases (by up to 1.19 eV), and to another sort of outcome in 3. On bare oxides alone, it found a lower one in 4 of 7. A finer k-mesh changed 14 cases' energies by 0.003 eV on average (0.4% of their mean size), and by at most 0.01.", "Molecules and crystals passed our check of the changes between like cases, against measured or tabulated enthalpies, which include the vibrations that these energies lack. r²SCAN+rVV10's mean errors, with their shares of the enthalpies' mean size, were 0.17 eV (5%) for 19 sublimations of halides, 0.10 eV (9%) for 13 gaseous dimers and adducts, 0.31 eV (33%) for 9 gas reactions that each exchange two to four F for Cl (half of it from InF₃ alone) and 0.33 eV (35%) for 4 reactions that form gaseous acetylacetonates. In the first two groups its values mostly lie above the enthalpies. On r²SCAN+rVV10's structures the four shares were 4, 8, 50 and 52% in HSE06-D3(BJ); 11, 10, 39 and 46% in rev-vdW-DF2; 43, 42, 41 and 53% in RPBE; 4, 5, 35 and 24% in ωB97M-V.", "Energies are electronic ones, extrapolated to no smearing, with no zero-point, thermal or entropy terms and no spin–orbit coupling. They hold for this slab and coverage, and the slab's size wasn't varied for this case."], "doubts": ["Some of these results are doubtful; see the notes after them."], "reacting_bonds": {"site_and_mechanism": "Al goes to a terminal F of the same Al atom", "bonds_to_form": ["Cl194–Al18", "Al193–F178"], "bonds_to_break": ["Al193–Cl194"], "bonds_free_to_break_or_stay": ["F178–Al18"]}, "outcome": "Two saddles were found on the path. The step's largest rise is from the path's end to the products apart.", "values": [{"quantity": "barrier", "definition": "The energy of saddle 1 less that of the adsorbed complex. It's the path's largest rise from a minimum to a later saddle. The path itself starts 0.03 eV above the latter, and no barrier between those two was calculated.", "eV": {"r²SCAN+rVV10": 1.28, "HSE06-D3(BJ)": 1.32, "rev-vdW-DF2": 1.17, "RPBE": 1.22, "ωB97M-V": 1.24, "r²SCAN+rVV10 in VASP": 1.3}, "agreement": "The slab's 4 methods with dispersion span 0.15 eV, or 12% of r²SCAN+rVV10's value.", "zero_point_term_to_add_eV": {"r²SCAN+rVV10": -0.01}}, {"quantity": "saddle's energy from the gas", "definition": "The energy of saddle 1 less that of the reactants apart. It's negative where the saddle lies below the gas's level.", "eV": {"r²SCAN+rVV10": -0.95, "HSE06-D3(BJ)": -0.83, "rev-vdW-DF2": -0.75, "RPBE": 0.2, "ωB97M-V": -0.93, "r²SCAN+rVV10 in VASP": -0.96}, "agreement": "The slab's 4 methods with dispersion agree on the sign, and span 0.20 eV, or 21% of r²SCAN+rVV10's value. RPBE, without dispersion, has the opposite sign to r²SCAN+rVV10.", "zero_point_term_to_add_eV": {"r²SCAN+rVV10": 0.05}}, {"quantity": "reverse barrier", "definition": "The energy of saddle 1 less that of the path's end. It's the largest such rise on the way back from the path's end.", "eV": {"r²SCAN+rVV10": 1.79, "HSE06-D3(BJ)": 1.78, "rev-vdW-DF2": 1.62, "RPBE": 1.53, "ωB97M-V": 1.76, "r²SCAN+rVV10 in VASP": 1.82}, "agreement": "The slab's 4 methods with dispersion span 0.17 eV, or 9% of r²SCAN+rVV10's value.", "zero_point_term_to_add_eV": {"r²SCAN+rVV10": -0.01}}, {"quantity": "largest rise", "definition": "Each method's own largest rise from one state to a later one, between the reactants and the products, among the states that it calculated. In r²SCAN+rVV10 it's from the path's end to the products apart.", "eV": {"r²SCAN+rVV10": 2.87, "HSE06-D3(BJ)": 2.71, "rev-vdW-DF2": 2.47, "RPBE": 1.54, "ωB97M-V": 2.79, "r²SCAN+rVV10 in VASP": 2.9}, "agreement": "The slab's 4 methods with dispersion span 0.40 eV, or 14% of r²SCAN+rVV10's value.", "zero_point_term_to_add_eV": {"r²SCAN+rVV10": -0.08}}, {"quantity": "adsorption energy", "definition": "The energy of intermediate 1 less that of the reactants apart. It's negative where the gas binds. That state is a chemically bound adduct, with Al193–F178 formed. Only places near the reacting sites were searched.", "eV": {"r²SCAN+rVV10": -2.34, "HSE06-D3(BJ)": -2.25, "rev-vdW-DF2": -2.04, "RPBE": -1.13, "ωB97M-V": -2.29, "r²SCAN+rVV10 in VASP": -2.37}, "agreement": "The slab's 4 methods with dispersion agree on the sign, and span 0.30 eV, or 13% of r²SCAN+rVV10's value. RPBE, without dispersion, has the same sign as r²SCAN+rVV10.", "zero_point_term_to_add_eV": {"r²SCAN+rVV10": 0.06}}, {"quantity": "reaction energy", "definition": "The energy of the products apart less that of the reactants apart. It's negative where the step releases energy. The surface after was relaxed from this path's end, and may not be in its lowest form.", "eV": {"r²SCAN+rVV10": 0.13, "HSE06-D3(BJ)": 0.1, "rev-vdW-DF2": 0.1, "RPBE": 0.21, "ωB97M-V": 0.1, "r²SCAN+rVV10 in VASP": 0.12}, "agreement": "The slab's 4 methods with dispersion agree on the sign, and span 0.03 eV, or 23% of r²SCAN+rVV10's value. RPBE, without dispersion, has the same sign as r²SCAN+rVV10.", "zero_point_term_to_add_eV": {"r²SCAN+rVV10": -0.01}}, {"quantity": "reaction energy before anything leaves", "definition": "The energy of the path's end less that of the reactants apart.", "eV": {"r²SCAN+rVV10": -2.74, "HSE06-D3(BJ)": -2.61, "rev-vdW-DF2": -2.37, "RPBE": -1.33, "ωB97M-V": -2.69, "r²SCAN+rVV10 in VASP": -2.78}, "agreement": "The slab's 4 methods with dispersion agree on the sign, and span 0.37 eV, or 14% of r²SCAN+rVV10's value. RPBE, without dispersion, has the same sign as r²SCAN+rVV10.", "zero_point_term_to_add_eV": {"r²SCAN+rVV10": 0.07}}, {"quantity": "desorption energy of what leaves", "definition": "The energy of the products apart less that of the path's end. It includes the surface's relaxation afterwards, and no barrier to it was searched for.", "eV": {"r²SCAN+rVV10": 2.87, "HSE06-D3(BJ)": 2.71, "rev-vdW-DF2": 2.47, "RPBE": 1.54, "ωB97M-V": 2.79, "r²SCAN+rVV10 in VASP": 2.9}, "agreement": "The slab's 4 methods with dispersion agree on the sign, and span 0.40 eV, or 14% of r²SCAN+rVV10's value. RPBE, without dispersion, has the same sign as r²SCAN+rVV10.", "zero_point_term_to_add_eV": {"r²SCAN+rVV10": -0.08}}], "rate_constants": {"about": "log₁₀ of rates in s⁻¹ over one saddle at one site, by harmonic transition-state theory. Each takes its method's energies, and r²SCAN+rVV10's quantum vibrations of the atoms that the zero-point terms cover, with those under 50 cm⁻¹ raised to that. The spread is that of the methods with dispersion. It isn't the whole error, since tunnelling, other paths, anharmonic motion and the other atoms' entropy are left out. None is given where a barrier is too low for the theory, or from a molecule that the method binds by under 3kT. They haven't been checked against measurements, and aren't rates of growth or etching.", "tables": [{"of": "From the adsorbed complex over saddle 1. The molecule can desorb instead, so this doesn't rank gases by how readily they react. The products lie above this saddle, so the whole step can be far slower.", "rates": [{"celsius": 150, "log10_per_second": {"r²SCAN+rVV10": -2.8, "HSE06-D3(BJ)": -3.3, "rev-vdW-DF2": -1.4, "RPBE": -2.1, "ωB97M-V": -2.3}, "spread_in_decades": 1.9}, {"celsius": 250, "log10_per_second": {"r²SCAN+rVV10": 0.1, "HSE06-D3(BJ)": -0.3, "rev-vdW-DF2": 1.2, "RPBE": 0.7, "ωB97M-V": 0.5}, "spread_in_decades": 1.5}, {"celsius": 350, "log10_per_second": {"r²SCAN+rVV10": 2.1, "HSE06-D3(BJ)": 1.8, "rev-vdW-DF2": 3.0, "RPBE": 2.6, "ωB97M-V": 2.4}, "spread_in_decades": 1.2}]}, {"of": "Backwards from the path's end over saddle 1. The molecule can desorb instead, so this doesn't rank gases by how readily they react.", "rates": [{"celsius": 150, "log10_per_second": {"r²SCAN+rVV10": -8.5, "HSE06-D3(BJ)": -8.4, "rev-vdW-DF2": -6.4, "RPBE": -5.4, "ωB97M-V": -8.2}, "spread_in_decades": 2.1}, {"celsius": 250, "log10_per_second": {"r²SCAN+rVV10": -4.4, "HSE06-D3(BJ)": -4.3, "rev-vdW-DF2": -2.8, "RPBE": -1.9, "ωB97M-V": -4.2}, "spread_in_decades": 1.6}, {"celsius": 350, "log10_per_second": {"r²SCAN+rVV10": -1.7, "HSE06-D3(BJ)": -1.6, "rev-vdW-DF2": -0.3, "RPBE": 0.4, "ωB97M-V": -1.4}, "spread_in_decades": 1.4}]}]}, "notes": ["Where two minima follow each other on the path, the saddle between them wasn't located. They can differ in conformation or in bonding.", "The potential also found a route to the products apart with no saddle, whose top it puts at +0.0 eV, so the gas may be able to leave without crossing this one.", "The bond Al193–F178 is already made at the path's start, so the reagent is chemically bound there, and any barrier to that bond's forming is unknown."], "states": {"about": "All of these are r²SCAN+rVV10's, unless a key names another method. An atom's number is its place in the cell, and a bonded neighbour is any atom within about 1.3 times the sum of the covalent radii, which at a saddle can be a mere contact. Energies count from the surface before the step, with any arriving gas far away. An imaginary wavenumber is from DFT's curvature along a direction that the optimiser's model gave, so its size is a lower limit. A slab's gap and edges are those of the whole thin slab at its k-points, surface states and underside included, so they aren't the material's own. Where a molecule has no bound empty level, its LUMO is a state of its box. The dipole is the whole cell's, and is positive where its positive end is on top.", "in_order": [{"state": "the surface before the step", "is": "a minimum", "lengths_Å": {"F178–Al18": 1.66}, "bonded_neighbours_Å": {"Al18": "F178 1.66, F65 1.83, F117 1.84, F105 1.85, F104 1.86, F61 1.90", "F178": "Al18 1.66"}, "bader_charges_e": {"Al18": 2.66, "F178": -0.87}, "gap_eV": {"r²SCAN+rVV10": 6.76, "HSE06-D3(BJ)": 8.19}, "band_edges_from_the_vacuum_eV": {"r²SCAN+rVV10": {"highest_filled": -10.18, "lowest_empty": -3.42}, "HSE06-D3(BJ)": {"highest_filled": -11.36, "lowest_empty": -3.17}}, "dipole_e_Å": 0.0}, {"state": "the arriving gas", "is": "a molecule of AlC₂H₆Cl", "lengths_Å": {"Al193–Cl194": 2.11}, "bonded_neighbours_Å": {"Al193": "C199 1.94, C195 1.94, Cl194 2.11", "Cl194": "Al193 2.11"}, "bader_charges_e": {"Al193": 2.36, "Cl194": -0.85}, "homo_lumo_gap_eV": {"r²SCAN+rVV10": 5.82, "HSE06-D3(BJ)": 6.49}}, {"state": "the adsorbed complex", "is": "a minimum off the path, the lowest that was found with the gas whole (but for the path's own adduct), which may lie at another site", "energy_eV": -2.23, "lengths_Å": {"Al193–Cl194": 2.3, "Al193–F178": 1.83, "Cl194–Al16": 2.31}, "bonded_neighbours_Å": {"Al16": "F101 1.78, F103 1.79, F100 1.80, F104 1.83, F102 1.83, Cl194 2.31", "F178": "Al18 1.76, Al193 1.83", "Al193": "F178 1.83, C199 1.93, C195 1.93, Cl194 2.30", "Cl194": "Al193 2.30, Al16 2.31"}, "bader_charges_e": {"Al16": 2.64, "F178": -0.91, "Al193": 2.43, "Cl194": -0.83, "sum over the atoms from the gas": 0.09}, "gap_eV": {"r²SCAN+rVV10": 4.17, "HSE06-D3(BJ)": 5.06}, "dipole_e_Å": 0.42, "other_bonds_since_the_reactants": "Al16–Cl194 formed"}, {"state": "the path's start", "is": "a minimum", "energy_eV": -2.2, "lengths_Å": {"Cl194–Al18": 3.84, "Al193–F178": 1.83, "Al193–Cl194": 2.3, "F178–Al18": 1.76}, "other_bonds_since_the_reactants": "Al17–Cl194 formed"}, {"state": "saddle 1", "is": "a saddle", "energy_eV": -0.95, "lengths_Å": {"Cl194–Al18": 3.6, "Al193–F178": 1.84, "Al193–Cl194": 2.4, "F178–Al18": 2.47}, "angles_deg": {"Al193–Cl194–Al18": 69, "F178–Al18–Cl194": 64, "Cl194–Al193–F178": 104, "Al18–F178–Al193": 109}, "imaginary_wavenumber_per_cm": 158, "bonded_neighbours_Å": {"Al18": "F105 1.75, F61 1.76, F104 1.78, F65 1.78, F117 1.81", "F178": "Al193 1.84, Al16 2.14", "Al193": "F178 1.84, C199 1.92, C195 1.94, Cl194 2.40", "Cl194": "Al17 2.33, Al193 2.40"}, "bader_charges_e": {"Al18": 2.65, "F178": -0.92, "Al193": 2.42, "Cl194": -0.83}, "gap_eV": {"r²SCAN+rVV10": 4.32, "HSE06-D3(BJ)": 5.19}, "dipole_e_Å": 0.46, "other_bonds_since_the_reactants": "Al16–F178 and Al17–Cl194 formed"}, {"state": "intermediate 1", "is": "a minimum", "energy_eV": -2.34, "lengths_Å": {"Cl194–Al18": 2.26, "Al193–F178": 1.79, "Al193–Cl194": 2.4, "F178–Al18": 3.6}, "bonded_neighbours_Å": {"Al18": "F104 1.78, F117 1.82, F65 1.82, F105 1.83, F61 1.85, Cl194 2.26", "F178": "Al16 1.78, Al193 1.79", "Al193": "F178 1.79, C199 1.93, C195 1.93, Cl194 2.40", "Cl194": "Al18 2.26, Al193 2.40"}, "bader_charges_e": {"Al18": 2.64, "F178": -0.91, "Al193": 2.42, "Cl194": -0.83}, "gap_eV": {"r²SCAN+rVV10": 4.17, "HSE06-D3(BJ)": 5.06}, "dipole_e_Å": 0.46, "other_bonds_since_the_reactants": "Al16–F178 formed"}, {"state": "intermediate 2", "is": "a minimum", "energy_eV": -2.34, "lengths_Å": {"Cl194–Al18": 2.26, "Al193–F178": 1.8, "Al193–Cl194": 2.39, "F178–Al18": 3.57}, "other_bonds_since_the_reactants": "Al16–F178 formed"}, {"state": "saddle 2", "is": "a saddle", "energy_eV": -2.25, "lengths_Å": {"Cl194–Al18": 2.23, "Al193–F178": 1.8, "Al193–Cl194": 2.59, "F178–Al18": 3.52}, "angles_deg": {"Al193–Cl194–Al18": 108, "F178–Al18–Cl194": 55, "Cl194–Al193–F178": 80, "Al18–F178–Al193": 89}, "imaginary_wavenumber_per_cm": 81, "bonded_neighbours_Å": {"Al18": "F104 1.80, F65 1.82, F105 1.82, F117 1.83, F61 1.87, Cl194 2.23", "F178": "Al16 1.78, Al193 1.80", "Al193": "F178 1.80, C199 1.93, C195 1.96, Cl194 2.59", "Cl194": "Al18 2.23, Al193 2.59"}, "bader_charges_e": {"Al18": 2.64, "F178": -0.91, "Al193": 2.42, "Cl194": -0.82}, "gap_eV": {"r²SCAN+rVV10": 4.35, "HSE06-D3(BJ)": 5.23}, "dipole_e_Å": 0.48, "other_bonds_since_the_reactants": "Al16–F178 formed"}, {"state": "the path's end", "is": "a minimum", "energy_eV": -2.74, "lengths_Å": {"Cl194–Al18": 2.15, "Al193–F178": 1.81, "Al193–Cl194": 3.99, "F178–Al18": 3.61}, "bonded_neighbours_Å": {"Al18": "F104 1.81, F117 1.84, F105 1.85, F65 1.86, F61 1.91, Cl194 2.15", "F178": "Al16 1.79, Al193 1.81", "Al193": "F178 1.81, F183 1.86, C199 1.93, C195 1.94", "Cl194": "Al18 2.15"}, "bader_charges_e": {"Al18": 2.63, "F178": -0.91, "Al193": 2.46, "Cl194": -0.81}, "gap_eV": {"r²SCAN+rVV10": 4.2, "HSE06-D3(BJ)": 5.09}, "dipole_e_Å": 0.41, "other_bonds_since_the_reactants": "Al16–F178 and F183–Al193 formed"}, {"state": "the surface after the step", "is": "a minimum", "lengths_Å": {"Cl194–Al18": 2.14}, "bonded_neighbours_Å": {"Al18": "F65 1.84, F117 1.84, F105 1.85, F104 1.85, F61 1.91, Cl194 2.14", "Cl194": "Al18 2.14"}, "bader_charges_e": {"Al18": 2.63, "Cl194": -0.81}, "gap_eV": {"r²SCAN+rVV10": 5.27, "HSE06-D3(BJ)": 6.19}, "band_edges_from_the_vacuum_eV": {"r²SCAN+rVV10": {"highest_filled": -8.7, "lowest_empty": -3.43}, "HSE06-D3(BJ)": {"highest_filled": -9.37, "lowest_empty": -3.18}}, "dipole_e_Å": -0.01}, {"state": "the leaving gas", "is": "a molecule of AlC₂H₆F", "lengths_Å": {"Al193–F178": 1.66}, "bonded_neighbours_Å": {"F178": "Al193 1.66", "Al193": "F178 1.66, C199 1.94, C195 1.94"}, "bader_charges_e": {"F178": -0.89, "Al193": 2.41}, "homo_lumo_gap_eV": {"r²SCAN+rVV10": 6.15, "HSE06-D3(BJ)": 6.69}}]}, "structures": {"about": "Positions in Å of the reacting groups and the atoms that hold them, with the vacuum along +z. The minima and saddles are r²SCAN+rVV10's. The slab is periodic in its plane, so two bonded atoms may be printed a cell apart.", "the path's start": "Al16 10.91 3.90 14.53; Al17 7.37 0.37 14.78; Al18 10.85 0.37 14.82; F61 11.12 0.01 13.04; F65 12.62 0.09 15.10; F104 11.22 2.14 14.50; F105 9.13 0.66 14.45; F117 10.52 -1.39 15.13; F178 10.66 0.74 16.53; F183 14.10 4.26 16.49; Al193 9.66 0.86 18.05; Cl194 7.74 0.08 17.04; C195 10.24 -0.57 19.22; H196 11.16 -0.30 19.75; H197 9.49 -0.80 19.98; H198 10.44 -1.50 18.68; C199 9.59 2.75 18.44; H200 10.59 3.18 18.41; H201 8.95 3.33 17.76; H202 9.21 2.93 19.45", "saddle 1": "Al16 10.91 3.71 14.63; Al17 7.40 0.43 14.77; Al18 10.91 0.41 14.54; F61 11.18 -0.18 12.90; F65 12.57 0.19 15.12; F104 11.27 2.04 13.95; F105 9.20 0.73 14.33; F117 10.55 -1.28 15.10; F178 10.86 2.25 16.19; F183 14.20 4.27 16.56; Al193 10.06 1.65 17.74; Cl194 8.23 0.32 16.95; C195 11.28 0.25 18.30; H196 12.24 0.67 18.61; H197 10.88 -0.28 19.17; H198 11.50 -0.52 17.55; C199 9.35 3.17 18.69; H200 10.15 3.86 18.96; H201 8.61 3.72 18.11; H202 8.87 2.85 19.62", "saddle 2": "Al16 11.00 3.85 14.69; Al17 7.30 0.41 14.54; Al18 10.83 0.38 14.86; F61 11.04 -0.06 13.05; F65 12.61 0.05 15.04; F104 11.20 2.06 14.34; F105 9.06 0.62 14.51; F117 10.51 -1.40 15.14; F178 11.54 3.49 16.35; F183 14.04 4.12 16.49; Al193 12.34 2.61 17.70; Cl194 10.56 0.85 17.03; C195 13.81 1.33 17.73; H196 14.78 1.76 17.48; H197 13.89 0.99 18.77; H198 13.66 0.40 17.16; C199 11.65 3.53 19.26; H200 11.80 4.61 19.16; H201 10.57 3.38 19.36; H202 12.12 3.21 20.19", "the path's end": "Al16 10.99 3.84 14.73; Al17 7.32 0.42 14.53; Al18 10.78 0.40 14.87; F61 11.10 -0.04 13.05; F65 12.60 0.11 15.13; F104 11.22 2.08 14.37; F105 9.05 0.64 14.27; F117 10.50 -1.41 15.07; F178 11.54 3.58 16.41; F183 14.07 4.24 16.46; Al193 12.80 3.69 17.71; Cl194 10.19 0.79 16.90; C195 13.43 1.94 18.23; H196 14.52 1.88 18.20; H197 13.13 1.67 19.25; H198 13.03 1.14 17.59; C199 12.34 5.24 18.76; H200 12.14 6.13 18.15; H201 11.43 5.06 19.34; H202 13.12 5.51 19.48"}, "notes_on_the_results": {"doubts": ["DFT also converged a saddle 0.22 eV lower, on a proposed path that it didn't follow. That may belong to only a part of the step or lead to a poorer product, or the barrier may be that much lower."]}, "run_times": ["search for a molecule's low forms with the learned potential OrbMol-v2, 2 runs (10 atoms): 18 to 21 s each on 8 vCPUs (AMD EPYC).", "search for the step's paths with the learned potential PET-MAD and D3(BJ) (202 atoms): 15,194 s on 16 vCPUs (AMD EPYC).", "r²SCAN+rVV10 relaxation in our DFT code, with the learned potential PET-MAD choosing the steps, 9 runs (192 to 202 atoms): 77 to 500 s each on 16 vCPUs (AMD EPYC, Intel Xeon).", "r²SCAN+rVV10 single point in our DFT code, with a search for lower electronic states, 15 runs (192 to 202 atoms): 75 to 358 s each on 16 vCPUs (AMD EPYC, Intel Xeon).", "r²SCAN+rVV10 relaxation of a molecule in our DFT code, with the learned potential PET-MAD choosing the steps, 3 runs (10 atoms): 19 to 107 s each on 8 vCPUs (AMD EPYC, Intel Xeon).", "r²SCAN+rVV10 single point of a molecule in our DFT code, with a search for lower electronic states, 5 runs (10 atoms): 26 to 73 s each on 8 vCPUs (AMD EPYC, Intel Xeon).", "r²SCAN+rVV10 search for saddles and their ends in our DFT code, with the learned potential PET-MAD choosing the steps (202 atoms): 4,314 s on 16 vCPUs (Intel Xeon).", "rev-vdW-DF2 single point of a molecule in our DFT code, with a search for lower electronic states, 4 runs (10 atoms): 18 to 53 s each on 8 vCPUs (AMD EPYC, AMD EPYC 9755).", "RPBE single point of a molecule in our DFT code, with a search for lower electronic states, 4 runs (10 atoms): 11 to 39 s each on 8 vCPUs (AMD EPYC, Intel Xeon).", "HSE06-D3(BJ) single point of a molecule in our DFT code, with a search for lower electronic states, 4 runs (10 atoms): 29 to 99 s each on 8 vCPUs (AMD EPYC, Intel Xeon).", "ωB97M-V single point of a molecule in our DFT code, with a search for lower electronic states, 2 runs (10 atoms): 50 to 220 s each on 8 vCPUs (AMD EPYC, AMD EPYC 9755).", "rev-vdW-DF2 single point in our DFT code, with a search for lower electronic states, 3 runs (192 atoms): 48 to 59 s each on 16 vCPUs (AMD EPYC).", "RPBE single point in our DFT code, with a search for lower electronic states, 3 runs (192 atoms): 39 to 46 s each on 16 vCPUs (AMD EPYC).", "HSE06-D3(BJ) single point in our DFT code, with a search for lower electronic states, 2 runs (192 atoms): 21 s each on one H100.", "ωB97M-V single point in our DFT code, with a search for lower electronic states, 2 runs (192 atoms): 36 to 45 s each on one H200.", "rev-vdW-DF2 single points on 6 structures in our DFT code, with a search for lower electronic states (202 atoms): 1,140 s on 16 vCPUs (Intel Xeon).", "RPBE single points on 6 structures in our DFT code, with a search for lower electronic states (202 atoms): 1,557 s on 16 vCPUs (Intel Xeon).", "HSE06-D3(BJ) single points on 6 structures in our DFT code, with a search for lower electronic states (202 atoms): 7,102 s on 16 vCPUs (Intel Xeon).", "a run of our DFT code that needed more memory (202 atoms): 2,224 s on 16 vCPUs (AMD EPYC).", "ωB97M-V single points on 6 structures in our DFT code, with a search for lower electronic states (202 atoms): 6,830 s on 32 vCPUs (Intel Xeon).", "r²SCAN+rVV10 force constants by finite differences in our DFT code, 7 runs (192 to 202 atoms): 500 to 4,532 s each on 16 vCPUs (AMD EPYC, AMD EPYC 9755, Intel Xeon).", "r²SCAN+rVV10 force constants by finite differences in our DFT code, 2 runs (10 atoms): 241 to 904 s each on 8 vCPUs (AMD EPYC, Intel Xeon).", "search for bound states with the learned potential PET-MAD and D3(BJ) (202 atoms): 499 s on 16 vCPUs (AMD EPYC).", "HSE06-D3(BJ) single point in our DFT code, with a search for lower electronic states (192 atoms): 16 s on one H200.", "search for low forms with the learned potential PET-MAD and D3(BJ) (192 atoms): 1,493 s on 16 vCPUs (Intel Xeon).", "ωB97M-V single point in our DFT code, with a search for lower electronic states (192 atoms): 46 s on one H100.", "r²SCAN+rVV10 relaxation of a molecule in our DFT code, with the learned potential OrbMol-v2 choosing the steps, 2 runs (10 atoms): 19 to 28 s each on 16 vCPUs (AMD EPYC).", "a run of our DFT code that needed more memory, 2 runs (10 atoms): 33 to 49 s each on 8 vCPUs (AMD EPYC).", "ωB97M-V single point of a molecule in our DFT code, with a search for lower electronic states, 2 runs (10 atoms): 17 to 19 s each on one H200."]}